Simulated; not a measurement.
{"formula": "MnSi4P4", "space_group": "P1", "property": "relaxed structure and formation energy", "method": {"name": "r²SCAN", "program": "dft", "known_error": "On magnetic metals in our tests, it missed measured formation enthalpies by 0.08 eV per atom and volumes by 2% on average. Its competing phases and elements may have used one too. Put on one zero, their energies agreed within 0.13 meV per atom in nine of ten, but about one magnetic run in fifty ended in another state."}, "notes": ["A learned potential took the relaxation's first steps, and DFT finished it. No distortion of lower symmetry was looked for, except any that an order of spins or orbitals brings, so the crystal may be unstable against one.", "The hull is built from a list of measured and predicted phases of these elements, in the same method. Most of those were relaxed by a learned potential and then loosely by DFT, which in a few left the potential's cell as it was.", "In our tests the cohesive energies of 22 transition metals missed by 0.4 eV per atom on average, and a compound carries its elements' errors in proportion.", "The states at the Fermi level are averaged over about 0.1 eV.", "A label such as Si1 counts that element's sites, in the structure's order.", "Our list of phases has no other structure of this formula, so none was compared.", "r²SCAN can give a metal moments that are too large, or that the real one lacks, and can choose the wrong order."], "values": {"formation_energy_eV_per_atom": -0.221, "energy_above_hull_meV_per_atom": 33, "cohesive_energy_eV_per_atom": 4.16, "band_gap_eV": 0.0, "states_at_fermi_level_per_eV_per_atom": 0.18, "unenhanced_sommerfeld_coefficient_mJ_per_K2_per_mol_of_atoms": 0.43, "density_g_per_cm3": 3.28, "volume_Å3_per_atom": 16.36, "magnetic_order": "ferromagnetic", "kind_of_order_is_decided_in_this_method": true, "net_moment_μB_per_formula_unit": 1.0, "dimensions_of_bonding": 3, "is_polar": true, "nearest_neighbours_Å": {"Si–P": 2.22, "Mn–P": 2.31}, "neighbours": {"Mn": "3 P (1 at 2.31, 1 at 2.32 and 1 at 2.36 Å) and 3 Si (2 at 2.32 and 1 at 2.34 Å)", "Si1": "4 P (1 at 2.22 and 3 at 2.26 Å) [SiP₄ tetrahedron, angles 104 to 121°]", "Si2, Si3 and Si4": "3 P at 2.27 to 2.33 Å and 1 Mn at 2.32 to 2.34 Å [SiP₃, with angles of 90 to 110°]", "P1, P2 and P3": "3 Si at 2.22 to 2.33 Å and 1 Mn at 2.31 to 2.36 Å", "P4": "4 Si at 2.26 to 2.32 Å"}, "shortest_distances_of_other_pairs_Å": {"Si–Si": 3.02}, "lowest_mixture_of_other_formulas": [{"formula": "SiP", "space_group": "Cmc2_1", "share_of_atoms": 0.444, "formation_energy_eV_per_atom": -0.182, "structure_is_from": "the Materials Project"}, {"formula": "MnSiP2", "space_group": "I-42d", "share_of_atoms": 0.444, "formation_energy_eV_per_atom": -0.39, "structure_is_from": "the Materials Project"}, {"formula": "Si", "share_of_atoms": 0.111}], "energy_above_that_mixture_meV_per_atom": 33}, "structure": {"cell": {"a": 4.923, "b": 5.604, "c": 6.11, "alpha": 85.63, "beta": 68.17, "gamma": 70.49}, "sites": [["Mn", "1a", 0, 0, 0], ["Si", "1a", 0.2377, 0.3352, 0.4303], ["Si", "1a", 0.3497, 0.593, 0.8815], ["Si", "1a", 0.6796, 0.7691, 0.2158], ["Si", "1a", 0.8438, 0.966, 0.6919], ["P", "1a", 0.1593, 0.0081, 0.3102], ["P", "1a", 0.3332, 0.2175, 0.7633], ["P", "1a", 0.6282, 0.3987, 0.1169], ["P", "1a", 0.7643, 0.6363, 0.561]], "relaxed_in": "r²SCAN", "before_relaxation": {"source": "a calculated one from the Alexandria database", "space_group": "P1", "cell": {"a": 4.925, "b": 5.593, "c": 6.131, "alpha": 85.69, "beta": 68.37, "gamma": 70.65}, "sites": [["Mn", "1a", 0, 0, 0], ["Si", "1a", 0.2382, 0.3329, 0.4292], ["Si", "1a", 0.3472, 0.592, 0.8813], ["Si", "1a", 0.6781, 0.7698, 0.2166], ["Si", "1a", 0.8449, 0.9635, 0.6931], ["P", "1a", 0.1562, 0.0043, 0.3093], ["P", "1a", 0.3318, 0.2135, 0.764], ["P", "1a", 0.6295, 0.3959, 0.1157], ["P", "1a", 0.7627, 0.633, 0.5613]]}}, "notes_on_the_results": {"notes": ["Through its 3 P, Mn shares corners with 9 Si. Through its 4 P, Si1 shares corners with 3 Mn and 9 Si (Si–P–Si 90 to 123°). Through their 3 P, Si2 to Si4 each share corners with 2 Mn and 7 Si (Si–P–Si 90 to 123°).", "The formation energy is relative to antiferromagnetic δ-Mn (lower in r²SCAN than its usual form), diamond Si and black P (measured enthalpies usually start from red P or else from white P, which lies higher).", "The relaxed crystal is itself among the listed phases, one built by analogy with a form of FeSi₄P₄.", "Its electrons could fill whole bands, but these overlap the next by at least 0.89 eV."]}, "run_times": {"relaxation_and_ground_state": ["The learned potential PET-OMat, first guess at the structure, which DFT may not use (9 atoms): 9 s on 4 vCPUs (Intel Xeon).", "r²SCAN single point (9 atoms, 75 k-points, spin-polarised): 19 s on 4 vCPUs (AMD EPYC).", "r²SCAN single point, 26 runs: from 9 s (9 atoms, 336 k-points, light settings) to 95 s (36 atoms, 160 k-points, spin-polarised) on 16 vCPUs (AMD EPYC), summing to 13 min.", "r²SCAN relaxation, 4 runs (spin-polarised): from 38 s (9 atoms, 280 k-points, 6 steps) to 69 s (36 atoms, 70 k-points, 4 steps) on 16 vCPUs (AMD EPYC), summing to 3.8 min.", "r²SCAN single point with band energies, 3 runs (9 atoms, 640 k-points, spin-polarised): from 33 s (bands at 62 k-points) to 66 s (bands at 868 k-points) on 16 vCPUs (AMD EPYC), summing to 2.2 min.", "Together these used 5.2 vCPU-hours."]}}